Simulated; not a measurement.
{"formula": "V5WCr4", "space_group": "P4/mmm", "property": "plasma frequency and Fermi velocity", "method": {"name": "r²SCAN", "program": "The DFT code and BoltzTraP2 26.3.1", "known_error": "In our tests on 28 metals, its plasma frequencies missed the measured ones by 13% in the median and were mostly too high, most of all in the magnets Fe and FeSn, at 1.7 and 2.6 times the measured."}, "notes": ["BoltzTraP2 interpolated the bands from 3600 irreducible k-points. The sums over the Fermi surface are at 300 K, without spin–orbit coupling. The plasma frequency is Drude's, unscreened. All electrons are taken to have one mean free path λ, which isn't calculated. Correlations that make electrons heavier are left out.", "These are the figures of the magnetic order that is given, and can change much with that order.", "The remaining notes are on the crystal's structure and ground state.", "r²SCAN puts the magnetic metals Cr, Fe and Co too low in energy beside many of their compounds, so one that has been made can seem unstable, most of all where that element is among its competing phases.", "r²SCAN can give a metal moments that are too large, or that the real one lacks, and can choose the wrong order."], "values": {"plasma_frequency_eV": 5.15, "rms_fermi_velocity_1e5_m_per_s": 3.91, "resistivity_times_mean_free_path_1e-16_ohm_m2": 7.81, "lowest_plasma_frequency_eV": 3.04, "highest_plasma_frequency_eV": 5.92, "resistivity_times_mean_free_path_along_best_axis_1e-16_ohm_m2": 5.84, "resistivity_times_mean_free_path_along_worst_axis_1e-16_ohm_m2": 24.1}, "structure": {"cell": {"a": 2.973, "c": 14.84}, "sites": [["V", "1a", 0, 0, 0], ["V", "2g", 0, 0, 0.1958], ["V", "2g", 0, 0, 0.393], ["W", "1d", 0.5, 0.5, 0.5], ["Cr", "2h", 0.5, 0.5, 0.0986], ["Cr", "2h", 0.5, 0.5, 0.2957]], "relaxed_in": "r²SCAN", "starting_structure": "a calculated one from the Alexandria database"}, "ground_state": {"method": "r²SCAN", "program": "dft", "energy_above_hull_meV_per_atom": 40, "magnetic_order": "antiferromagnetic"}, "notes_on_the_results": {"notes": ["The plasma frequency is 5.92 eV in the ab plane and 3.04 along c, with a root mean square of 5.15. On their own k-mesh, these sums have 0.87 states per eV and atom at the Fermi level.", "The resistivity times λ is 5.84 × 10⁻¹⁶ Ω m² in the ab plane and 24.1 along c, with a harmonic mean of 7.81."]}, "run_times": {"this_property": ["r²SCAN single point with band energies, 25 runs (20 atoms, 338 k-points, spin-polarised): from 42 s (bands at 49 k-points) to 3.0 min (bands at 360 k-points) on 16 vCPUs (AMD EPYC), summing to 43 min.", "BoltzTraP2, band interpolation and Boltzmann transport, 5 runs (20 atoms, 40 bands): from 14 s (120 irreducible k-points) to 58 s (1,452 irreducible k-points) on 4 vCPUs (AMD EPYC), summing to 2.1 min.", "BoltzTraP2, band interpolation and Boltzmann transport (20 atoms, 40 bands, 3,600 irreducible k-points): 93 s on 32 vCPUs (AMD EPYC).", "Together these used 13 vCPU-hours."]}}